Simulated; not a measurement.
{"formula": "YZrP2", "space_group": "P4/mmm", "property": "plasma frequency and Fermi velocity", "method": {"name": "r²SCAN", "program": "The DFT code and BoltzTraP2 26.3.1", "known_error": "In our tests on 28 metals, its plasma frequencies missed the measured ones by 13% in the median and were mostly too high, most of all in the magnets Fe and FeSn, at 1.7 and 2.6 times the measured."}, "notes": ["BoltzTraP2 interpolated the bands from 245 irreducible k-points. The sums over the Fermi surface are at 300 K, without spin–orbit coupling. The plasma frequency is Drude's, unscreened. All electrons are taken to have one mean free path λ, which isn't calculated. Correlations that make electrons heavier are left out."], "structure": {"cell": {"a": 3.872, "c": 5.452}, "sites": [["Y", "1a", 0, 0, 0], ["Zr", "1d", 0.5, 0.5, 0.5], ["P", "1b", 0, 0, 0.5], ["P", "1c", 0.5, 0.5, 0]], "relaxed_in": "r²SCAN", "starting_structure": "a calculated one from the Alexandria database"}, "values": {"plasma_frequency_eV": 5.08, "rms_fermi_velocity_1e5_m_per_s": 7.88, "resistivity_times_mean_free_path_1e-16_ohm_m2": 15.3, "lowest_plasma_frequency_eV": 4.92, "highest_plasma_frequency_eV": 5.39, "resistivity_times_mean_free_path_along_best_axis_1e-16_ohm_m2": 13.9, "resistivity_times_mean_free_path_along_worst_axis_1e-16_ohm_m2": 16.2}, "ground_state": {"method": "r²SCAN", "program": "dft", "energy_above_hull_meV_per_atom": 67, "magnetic_order": "none"}, "notes_on_the_results": {"notes": ["The plasma frequency is 4.92 eV in the ab plane and 5.39 along c, with a root mean square of 5.08. On their own k-mesh, these sums have 0.33 states per eV and atom at the Fermi level.", "The resistivity times λ is 16.2 × 10⁻¹⁶ Ω m² in the ab plane and 13.9 along c, with a harmonic mean of 15.3."]}, "run_times": {"this_property": ["r²SCAN single point with band energies, 3 runs (4 atoms, 490 k-points): from 7 s (bands at 100 k-points) to 9 s (bands at 320 k-points) on 4 vCPUs, summing to 25 s.", "BoltzTraP2, band interpolation and Boltzmann transport, 2 runs (4 atoms, 5 bands): 7 s (100 irreducible k-points) and 8 s (245 irreducible k-points) on 4 vCPUs (AMD EPYC).", "Together these used 2.7 vCPU-minutes."]}}